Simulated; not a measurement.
{"formula": "V2Ni9Ag", "space_group": "P4/mmm", "property": "electric field gradients and quadrupole couplings", "method": {"name": "r²SCAN", "program": "our DFT code", "known_error": "In our tests on 74 crystals, 83 quadrupole couplings of various elements lay typically 10% from the measured ones, and within 25% four times in five, though small ones can be far off."}, "notes": ["The gradients are for atoms at rest. Vzz is the tensor's principal value of largest size. A coupling is the size of eQVzz/h, for the isotope's tabulated quadrupole moment Q (Stone, IAEA, INDC(NDS)-0833, 2021). A site's number counts its element's sites in the structure's order.", "The gradient at Ni1, Ni2, Ni3 and Ni4 is less sure than the known error says. In our repeats of gradients over 0.3 × 10²¹ V/m² that passed our other checks, our DFT code's and VASP's sizes differed by over a quarter at 17 of 48 sites of Ni and 12 of 44 of Ir, against 4% of all others."], "caution": "Some of these results are doubtful; see the notes after them.", "structure": {"cell": {"a": 3.558, "c": 10.665}, "sites": [["V", "2g", 0, 0, 0.3314], ["Ni", "1c", 0.5, 0.5, 0], ["Ni", "2e", 0, 0.5, 0.5], ["Ni", "2h", 0.5, 0.5, 0.3404], ["Ni", "4i", 0, 0.5, 0.1809], ["Ag", "1a", 0, 0, 0]], "relaxed_in": "r²SCAN", "starting_structure": "a guess, made by putting other elements into a known structure and scaling its cell"}, "values": {"sites": {"V": {"Vzz_1e21_V_per_m2": 0.26, "asymmetry": 0.0, "Vzz_axis": "along c", "isotope": "51V", "quadrupole_coupling_size_MHz": 0.326, "highest_NQR_line_MHz": 0.07}, "Ni1": {"Vzz_1e21_V_per_m2": 2.0, "asymmetry": 0.0, "isotope": "61Ni", "quadrupole_coupling_size_MHz": 7.85, "highest_NQR_line_MHz": 3.93}, "Ni2": {"Vzz_1e21_V_per_m2": -2.78, "asymmetry": 0.25, "isotope": "61Ni", "quadrupole_coupling_size_MHz": 10.9, "highest_NQR_line_MHz": 5.5}, "Ni3": {"Vzz_1e21_V_per_m2": -3.67, "asymmetry": 0.0, "isotope": "61Ni", "quadrupole_coupling_size_MHz": 14.4, "highest_NQR_line_MHz": 7.18}, "Ni4": {"Vzz_1e21_V_per_m2": -2.78, "asymmetry": 0.76, "isotope": "61Ni", "quadrupole_coupling_size_MHz": 10.9, "highest_NQR_line_MHz": 5.94}, "Ag": {"Vzz_1e21_V_per_m2": 0.29, "asymmetry": 0.0}}}, "ground_state": {"method": "r²SCAN", "program": "our DFT code", "energy_above_hull_meV_per_atom": 77, "magnetic_order": "none"}, "notes_on_the_results": {"notes": ["By Löwdin's projections, V's d orbitals hold 3.96 electrons, and dxy + dx²−y² − (dxz + dyz)/2 − dz² is 0.00, with z along the axis of Vzz. These counts move charge from anions to cations, so they compare only between sites with like neighbours, and to about 0.03 electron. A positive imbalance makes Vzz more positive, but uneven p orbitals, which aren't counted, often outweigh it.", "At Ni1, Ni2, Ni3, Ni4 and Ag, a coarser mesh of k-points may change the gradient by up to a quarter, or by 0.04 × 10²¹ V/m² where it is small."]}, "run_times": {"this_property": ["Our DFT code, r²SCAN single point with electric field gradients (12 atoms, 1,296 k-points): 40 s on 16 vCPUs (Intel Xeon).", "Our DFT code, r²SCAN single point with electric field gradients (12 atoms, 726 k-points): 22 s on 4 vCPUs (AMD EPYC).", "Our DFT code, r²SCAN single point (12 atoms, 784 k-points): 44 s on 4 vCPUs (AMD EPYC).", "Together these used 15 vCPU-minutes."]}}